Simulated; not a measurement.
{"formula": "KGeSe3", "space_group": "P-1", "property": "electric field gradients and quadrupole couplings", "method": {"name": "r²SCAN+rVV10", "program": "dft", "known_error": "In our tests on 74 crystals, 83 quadrupole couplings of various elements lay typically 10% from the measured ones, and within 25% four times in five, though small ones can be far off."}, "notes": ["The gradients are for atoms at rest. Vzz is the tensor's principal value of largest size. A coupling is the size of eQVzz/h, for the isotope's tabulated quadrupole moment Q (Stone, IAEA, INDC(NDS)-0833, 2021). A site's number counts its element's sites in the structure's order.", "The remaining notes are on the crystal's structure and ground state.", "The gap in r²SCAN+rVV10 is typically 20 to 30% too narrow, by our tests."], "values": {"sites": {"K": {"Vzz_1e21_V_per_m2": 0.98, "asymmetry": 0.25, "Vzz_axis": "at 83° to its shortest bond (to Se)", "isotope": "39K", "quadrupole_coupling_size_MHz": 1.42, "highest_NQR_line_MHz": 0.719}, "Ge": {"Vzz_1e21_V_per_m2": -7.71, "asymmetry": 0.42, "isotope": "73Ge", "quadrupole_coupling_size_MHz": 36.5, "highest_NQR_line_MHz": 6.0}, "Se1": {"Vzz_1e21_V_per_m2": -51.9, "asymmetry": 0.63}, "Se2": {"Vzz_1e21_V_per_m2": -34.7, "asymmetry": 0.52}, "Se3": {"Vzz_1e21_V_per_m2": 38.4, "asymmetry": 0.25}}}, "structure": {"cell": {"a": 6.819, "b": 7.328, "c": 7.141, "alpha": 105.04, "beta": 102.71, "gamma": 115.08}, "sites": [["K", "2i", 0.223, 0.3347, 0.1945], ["Ge", "2i", 0.1501, 0.8862, 0.438], ["Se", "2i", 0.2017, 0.6592, 0.6069], ["Se", "2i", 0.2606, 0.2306, 0.7011], ["Se", "2i", 0.2963, 0.8954, 0.1799]], "relaxed_in": "r²SCAN+rVV10", "starting_structure": "a calculated one from the Alexandria database"}, "ground_state": {"method": "r²SCAN+rVV10", "program": "dft", "energy_above_hull_meV_per_atom": 18, "magnetic_order": "none"}, "run_times": {"this_property": ["r²SCAN+rVV10 single point with electric field gradients (10 atoms, 150 k-points): 7 s on 16 vCPUs (AMD EPYC)."]}}